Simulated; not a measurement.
{"formula": "LiTl4Ni4O12", "space_group": "P1", "property": "magnetic ground state among collinear orders", "method": {"name": "r²SCAN+U (U = 2.4 eV on Ni)", "program": "dft", "known_error": "On oxides and halides with a U in our tests, it told rightly whether a magnet has a net moment or is an antiferromagnet in 158 of 184, missed measured ordered moments by 0.3 μB on average, and gave an order to 10 of 11 that really have none. Its competing phases and elements may have used any of our builds. Put on one zero, their energies agreed within 0.13 meV per atom in nine of ten, but about one magnetic run in fifty ended in another state."}, "notes": ["The moments are spins alone, and a site's is that within a sphere whose radius is about 0.4 of its atom's shortest bond.", "A label such as Ni1 counts that element's sites, in the structure's order.", "The values with spin–orbit coupling rest on a further run, with no atom moved and the spins started along c. All the others leave it out.", "In our tests on oxides of divalent Mn or Ni, the gap in r²SCAN with a U was mostly too narrow, by up to 1.8 eV."], "caution": "Some of these results are doubtful; see the notes after them.", "values": {"magnetic_order": "ferromagnetic", "kind_of_order_is_decided_in_this_method": true, "net_moment_μB_per_formula_unit": 5.0, "magnetisation_T": 0.26, "site_moments_μB": {"Ni1": 1.14, "Ni2": 1.18, "Ni3": 1.16, "Ni4": 1.59, "O3": -0.03, "O4": -0.04, "O6": -0.03, "O10": -0.05, "O11": -0.03, "O12": -0.04}, "with_spin_orbit": {"sizes_of_spin_moments_μB": {"Ni": {"from": 1.14, "to": 1.59}}, "net_spin_moment_μB_per_formula_unit": 5.0}, "without_it_on_the_same_k_points": {"sizes_of_spin_moments_μB": {"Ni": {"from": 1.14, "to": 1.59}}, "net_spin_moment_μB_per_formula_unit": 5.0}, "list_of_orders": [{"order": "parallel spins", "energy_meV_per_magnetic_atom": 0}, {"order": "spins opposed in none of the Ni1–Ni3 pairs at 3.62 Å, none of the Ni2–Ni4 pairs at 3.74 Å, none of the Ni1–Ni3 pairs at 3.78 Å, none of the Ni1–Ni2 pairs at 3.82 Å and all of the Ni3–Ni4 pairs at 3.95 Å", "energy_meV_per_magnetic_atom": 6.5}, {"order": "spins opposed in none of the Ni1–Ni3 pairs at 3.62 Å, none of the Ni2–Ni4 pairs at 3.74 Å, none of the Ni1–Ni3 pairs at 3.78 Å, all of the Ni1–Ni2 pairs at 3.82 Å and none of the Ni3–Ni4 pairs at 3.95 Å", "energy_meV_per_magnetic_atom": 8.3}, {"order": "spins opposed in all of the Ni1–Ni3 pairs at 3.62 Å, all of the Ni2–Ni4 pairs at 3.74 Å, all of the Ni1–Ni3 pairs at 3.78 Å, all of the Ni1–Ni2 pairs at 3.82 Å and all of the Ni3–Ni4 pairs at 3.95 Å", "energy_meV_per_magnetic_atom": 87}]}, "structure": {"cell": {"a": 5.285, "b": 5.483, "c": 7.829, "alpha": 87.92, "beta": 87.5, "gamma": 89.52}, "sites": [["Li", "1a", -0.0012, -0.0074, 0.0016], ["Tl", "1a", 0.1255, 0.0584, 0.6694], ["Tl", "1a", 0.179, 0.2027, 0.2258], ["Tl", "1a", 0.6113, 0.6759, 0.1749], ["Tl", "1a", 0.6559, 0.5581, 0.684], ["Ni", "1a", 0.1295, 0.5914, 0.9321], ["Ni", "1a", 0.1438, 0.6268, 0.443], ["Ni", "1a", 0.613, 0.1199, 0.9326], ["Ni", "1a", 0.6498, 0.1182, 0.4358], ["O", "1a", 0.0202, 0.5739, 0.1708], ["O", "1a", 0.2506, 0.6568, 0.6996], ["O", "1a", 0.3341, 0.9263, 0.009], ["O", "1a", 0.3371, 0.9167, 0.3922], ["O", "1a", 0.4199, 0.4162, 0.0009], ["O", "1a", 0.4419, 0.4353, 0.3829], ["O", "1a", 0.5262, 0.1629, 0.6925], ["O", "1a", 0.7533, 0.0686, 0.1743], ["O", "1a", 0.8324, 0.7841, 0.8794], ["O", "1a", 0.8565, 0.8218, 0.5033], ["O", "1a", 0.9241, 0.286, 0.8688], ["O", "1a", 0.9514, 0.3326, 0.4883]], "relaxed_in": "r²SCAN+U (U = 2.4 eV on Ni)", "starting_structure": "a calculated one from the Alexandria database"}, "ground_state": {"method": "r²SCAN+U", "program": "dft", "energy_above_hull_meV_per_atom": 128}, "notes_on_the_results": {"notes": ["By their coarse meshes of k-points, the list's energies can be several meV off.", "The pairs that O bridges at over 140° are Ni–O–Ni at 3.74 to 4.02 Å (140 to 149°).", "This is the lowest state found from 37 collinear starts. The list's distances and energies, per Ni, are from rougher runs with fewer k-points, on the structure relaxed from parallel spins. With the two compared states relaxed and with the full k-points, the best other state of short period (spins opposed in none of the Ni1–Ni3 pairs at 3.62 Å, none of Ni2–Ni4 at 3.74 Å, none of Ni1–Ni3 at 3.78 Å, all of Ni1–Ni2 at 3.82 Å and all of Ni3–Ni4 at 3.95 Å) lies 11.7 meV per Ni higher. An order that turns over less often, as with two layers up and two down, or unevenly, as with one spin in four, lies closer to parallel spins, at +5.6 meV per Ni with the full k-points, but isn't counted as the best other state. At least one more order whose period is longer than the shortest in its direction lies closer too, and isn't counted either. The list leaves out further states, from +15.6 up.", "The electrons with a U may settle in several states, and this is the lowest that a search found in this cell."]}}